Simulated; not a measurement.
{"formula": "Fe8Si", "space_group": "I4/mmm", "property": "phonon-limited electrical resistivity", "method": {"name": "An attempt at harmonic phonons and their coupling to each spin's electrons by linear response in PBEsol, without spin–orbit coupling", "program": "dft", "known_error": "It leaves out magnons and disorder of the spins, and in our tests it gave 0.24 to 0.79 times the measured resistivities of seven magnets that are ordered at 300 K, and Fe's current a polarisation of 21%, against 77% measured in a film (arXiv:2412.20531)."}, "notes": ["It's in PBEsol since we don't run r²SCAN's linear response on magnets.", "The remaining notes are on the crystal's structure and ground state.", "r²SCAN puts the magnetic metals Cr, Fe and Co too low in energy beside many of their compounds, so one that has been made can seem unstable, most of all where that element is among its competing phases.", "r²SCAN can give a metal moments that are too large, or that the real one lacks, and can choose the wrong order."], "caution": "Some of these results are doubtful; see the notes after them.", "structure": {"cell": {"a": 7.33, "c": 3.929}, "sites": [["Fe", "8h", 0.3365, 0.3365, 0], ["Fe", "8i", 0.3289, 0, 0], ["Si", "2a", 0, 0, 0]], "relaxed_in": "r²SCAN", "starting_structure": "a calculated one from the Alexandria database"}, "values": {"resistivity_300K_microohm_cm": null}, "ground_state": {"method": "r²SCAN", "program": "dft", "energy_above_hull_meV_per_atom": 80, "magnetic_order": "ferromagnetic"}, "notes_on_the_results": {"notes": ["Those differ slightly, which adds to the error of any difference between the runs, and can by itself fail a check.", "No value is given. PBEsol loses or turns 93% of its moments, so the response would be of another state than the ground state's. Either state may be the real one.", "PBEsol relaxes it to a rather different crystal. In PBEsol it has an imaginary harmonic phonon, of 135.5i meV at q = (0.5, 0, 0.17) in the reciprocal axes of the cell that is given. In this magnetic order the crystal may distort, or be held by its atoms' own motion, or the functional may be wrong. In that phonon, Fe has 87% of the atoms' mean square displacement and Si 13%. That displacement is 69% along c and 31% in the plane of a and b. Of the mean square motion between Fe and its nearest neighbours (Fe and Si), 44% is along the bonds and the rest across them. The run stops at the first phonon past about 2.5i meV, so any that it hadn't reached may be more strongly imaginary.", "The run wasn't on the structure given, but on the one to which it relaxes again in PBEsol.", "The remaining notes are on the crystal's structure and ground state.", "The crystal lies 80 meV per atom above another structure of this formula, one from our own calculations in space group C2/m."]}, "run_times": {"this_property": ["PBEsol single point, 2 runs (9 atoms, spin-polarised): 9 s (96 k-points) and 30 s (1,029 k-points) on 4 vCPUs (Intel Xeon).", "PBEsol relaxation (9 atoms, 360 k-points, spin-polarised, 18 steps): 8.7 min on 4 vCPUs (Intel Xeon).", "PBEsol relaxation (9 atoms, 375 k-points, spin-polarised, 5 steps): 27 s on 4 vCPUs (Intel Xeon).", "PBEsol DFPT electron–phonon coupling with its ground state and Boltzmann resistivity, stopped early after an imaginary phonon (9 atoms, 192 k-points, 24-point q-mesh, spin-polarised): 29 min on 60 vCPUs (Intel Xeon).", "Together these used 30 vCPU-hours."]}}